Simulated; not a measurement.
{"formula": "SrF2", "space_group": "Fm-3m", "property": "an insulator's optical gap, which is its quasiparticle gap less the exciton's binding", "method": {"name": "G₀W₀ with the Bethe–Salpeter equation, starting from the crystal as relaxed in r²SCAN", "program": "dft", "as_run": ["Optical gap by G₀W₀ and the Bethe–Salpeter equation, in the DFT code, from r²SCAN's states on its structure from r²SCAN. Spin–orbit coupling, phonons and the ions' screening are left out."], "by_quantity": ["optical gap: G₀W₀ and the Bethe–Salpeter equation, for the lowest exciton, which may be dark or indirect; estimated for the indirect exciton, with the direct one at 9.90 eV"], "in_general": "The lowest singlet exciton's binding energy is taken off G₀W₀'s gap from r²SCAN, which copper can make 1 eV too low. Spin–orbit coupling, phonons and the ions' screening are left out. The result missed 45 measured optical gaps above 3 eV by 0.4 eV on average, against HSE06's 0.8. It was 0.3 eV too high in d⁰ and f⁰ oxides under 5 eV, probably partly because our basis is incomplete, and averaged 0.3 too low above 5 eV. The DFT code calculates the quasiparticle levels and solves the equation. Our own scripts extrapolate both in k-points and basis, subtract the binding from the gap, and use the Wannier–Mott formula for an exciton that is too wide.", "caveats": ["In our tests on seven fluorides this method lay 0.2 to 1.0 eV under the measured optical gap in six, and 1.4 eV over it in K₂SiF₆.", "No parameter was fitted to measurement, but r²SCAN is G₀W₀'s usual start here because it came nearest to measured gaps in tests, which may have included this crystal."]}, "notes": ["Optical gap by G₀W₀ and the Bethe–Salpeter equation, in the DFT code, from r²SCAN's states on its structure from r²SCAN. Spin–orbit coupling, phonons and the ions' screening are left out.", "In our tests on seven fluorides this method lay 0.2 to 1.0 eV under the measured optical gap in six, and 1.4 eV over it in K₂SiF₆."], "values": {"optical_gap_by_G₀W₀_and_the_Bethe–Salpeter_equation_in_eV": "9.78 (estimated for the indirect exciton, with the direct one at 9.90 eV)", "energy_of_the_lowest_direct_exciton_by_G₀W₀_and_the_Bethe–Salpeter_equation_in_eV": 9.9, "excess_of_the_least_direct_gap_over_the_band_gap_by_G₀W₀_before_the_exciton_in_eV": 0.11, "binding_energy_of_the_exciton_that_the_optical_gap_counts_in_eV": 1.3, "band_gap_by_G₀W₀_before_the_exciton_in_eV": 11.08, "is_found_to_have_a_dark_or_weak_lowest_exciton_with_no_bright_line_within_0.4_eV_(counted_as_no_if_its_brightness_isn't_calculated)": false}, "structure": {"cell": {"a": 5.791}, "sites": [["Sr", "4a", 0, 0, 0], ["F", "8c", 0.25, 0.25, 0.25]], "relaxed_in": "r²SCAN", "starting_structure": "a measured one from the Crystallography Open Database"}, "notes_on_the_results": {"notes": ["Band gap by G₀W₀: 11.08 eV, indirect, from X to Γ. The least direct gap is 11.20 eV, at Γ.", "On r²SCAN's bands, all moved by one shift, the equation binds the lowest singlet exciton by 1.41 eV below the least direct gap, with an electronic permittivity of 2.04 in the random-phase approximation, after numerical corrections to the 1.40 and 1.39 eV that meshes of 216 and 343 k-points give. On G₀W₀'s own levels, by a run on a coarse mesh, that becomes 1.30 eV.", "The lowest singlet (3 states alike) is bright.", "Optical gap: 9.78 eV, with a numerical error of about 0.11 eV. That is an estimate of the indirect exciton's energy. Only the direct exciton is calculated, which lies at 9.90 eV, and the indirect one is taken to be bound as strongly. A compact exciton gains less from an indirect gap, so the real edge may lie somewhat higher. Light makes an indirect exciton only with a phonon, so absorption begins weakly."], "on_the_method": {"caveats": ["Optical gap: 9.78 eV, with a numerical error of about 0.11 eV. That is an estimate of the indirect exciton's energy."], "uncertainty_of_the_calculation": {"optical gap": "0.11 eV"}}}, "run_times": {"this_calculation": ["G₀W₀@r²SCAN quasiparticle energies with their ground state, 6 runs (3 atoms): from 2 s (2×2×2 k-mesh, 122 bands, 100 eV screening cutoff) to 5.2 min (2×2×2 k-mesh, 1,632 bands, 600 eV screening cutoff) on 4 vCPUs (Intel Xeon), summing to 7.0 min.", "r²SCAN single point with band energies, 2 runs (3 atoms, 9×9×9 k-mesh): 2 s (bands at 53 k-points) and 2 s (bands at 16 k-points) on 4 vCPUs (Intel Xeon).", "r²SCAN DFPT permittivity and Born charges with their ground state (3 atoms, 6×6×6 k-mesh): 4 s on 4 vCPUs (Intel Xeon).", "BSE@r²SCAN singlet and triplet excitons with their ground state and RPA screening, 5 runs (3 atoms): from 3 s (5×5×5 k-mesh, 6 valence and 4 conduction bands, 39 empty bands in the screening, 50 eV screening cutoff) to 8 s (6×6×6 k-mesh, 6 valence and 4 conduction bands, 39 empty bands in the screening, 50 eV screening cutoff) on 16 vCPUs (AMD EPYC), summing to 26 s.", "BSE@G₀W₀@r²SCAN singlet exciton with its quasiparticle energies and ground state (3 atoms, 6×6×6 k-mesh, 6 valence and 4 conduction bands, 110 empty bands in the screening, 100 eV screening cutoff): 19 s on 16 vCPUs (AMD EPYC).", "Together these used 41 vCPU-minutes."]}}